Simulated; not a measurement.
{"formula": "BAsO4", "space_group": "I-4", "property": "refractive index and optical absorption", "method": {"name": "r²SCAN by independent particles, moved to HSE06's gap, without excitons, local fields, phonons or spin–orbit coupling", "program": "dft", "known_error": "In our tests on 54 crystals with direct gaps over 1.2 eV, it missed the refractive index measured below the gap by 3% on average, while Abbe numbers were about a quarter too high, and absorption near the edge was often only half the measured."}, "notes": ["The onsets share the error of HSE06's gap. In our tests on 19 crystals other than halides to which it gave over 6 eV, HSE06 missed the measured gap, mostly an edge of absorption, by 0.65 eV on average, and was usually too narrow.", "The remaining notes are on the crystal's structure and ground state.", "The gap in r²SCAN is typically 20 to 30% too narrow, by our tests."], "values": {"refractive_index_at_long_wavelengths": 1.68, "electronic_permittivity": 2.81, "refractive_index_at_589_nm": 1.69, "refractive_index_at_589_nm_by_polarisation": {"across c": 1.7, "along c": 1.67}, "birefringence_at_long_wavelengths": 0.028, "birefringence_at_589_nm": 0.029, "abbe_number": 64, "onset_of_direct_absorption_at_1_per_μm_eV": 7.3, "onset_above_band_gap_eV": 0.44, "onset_of_direct_absorption_at_10_per_μm_eV": 7.6, "direct_absorption_at_589_nm_per_μm": 0, "efficiency_of_an_ideal_solar_cell_0.5_μm_thick_by_direct_absorption_percent": 0.0}, "measured": ["Measured: refractive index 1.68 (tetragonal, at 589 nm).", "Measured: refractive index 1.681 (at 589 nm, in the basal plane).", "Measured: refractive index 1.69 (at 589 nm, along c)."], "structure": {"cell": {"a": 4.486, "c": 6.813}, "sites": [["B", "2a", 0, 0, 0], ["As", "2c", 0, 0.5, 0.25], ["O", "8g", 0.1579, 0.2246, 0.1175]], "relaxed_in": "r²SCAN", "starting_structure": "a measured one from the Crystallography Open Database"}, "ground_state": {"method": "r²SCAN", "program": "dft", "energy_above_hull_meV_per_atom": 0, "magnetic_order": "none"}, "notes_on_the_results": {"notes": ["Every transition is moved up by 1.30 eV, which makes the least direct gap 7.30 eV, as in HSE06. The band gap in HSE06 is 6.86 eV, and without phonons nothing is absorbed between the two.", "The transition across r²SCAN's least direct gap, at Γ, is allowed: its Kane energy 2|p|²/m is 3.0 eV, as a mean over polarisations (0.00 across c and 8.9 along c). Another strong transition lies only 0.03 eV higher, and isn't counted.", "The polarisations' onsets lie close together: their spread, from where one reaches 1 per μm to where all do, is 0.04 eV.", "Up to 14 eV, the mean ε₂, smoothed, has peaks of 4.4 at 8.3 eV and 3.7 at 11.8 eV.", "The remaining notes are on the crystal's structure and ground state.", "An estimate puts this formula's other structure higher. It rests on a stored DFT result in the DFT code's r²SCAN+rVV10, shifted by a fit to the scale of the DFT code's r²SCAN. Only the shift depends on a structure that a learned potential relaxed."]}, "run_times": {"this_property": ["HSE06 single point with band energies (6 atoms, 75 k-points, bands at 2 k-points): 7 s on 16 vCPUs (AMD EPYC).", "r²SCAN single point with independent-particle optics, 2 runs (6 atoms, 245 k-points): 9 s (1 k-point for the optics, 12 empty bands) and 15 s (18 empty bands) on 4 vCPUs (AMD EPYC).", "Together these used 3.5 vCPU-minutes."]}}